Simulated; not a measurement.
{"material": "In in Au", "family": "solutes and stacking faults in silver and gold", "design": {"metal": "Au", "solute": "In"}, "subject": "A solute's effect on the intrinsic stacking fault of an fcc metal", "method": "The DFT code: r²SCAN with PAW at 420 eV and Gaussian smearing of 0.2 eV, extrapolated to none. Periodic stacks of six close-packed layers of four atoms, with and without an intrinsic fault, have their atoms relaxed in a fixed cell, on a mesh of 15×15×5 k-points, or 17×17×6 in Cu. A solute's volume comes from the stress in a cube of 108 atoms, which the learned potential PET-OMat relaxes first. It has 6×6×6 k-points, or 3×3×3 where a solute off centre leaves too little symmetry, which moved three solutes' volumes by 0.3 to 0.8 Å³. Solutes from Ti to Co, Nb to Ru and Ta to Os are given a starting spin. If PET-OMat finds that a rattle lowers any stack with the solute, all four start from its rattled minima. Those stacks, and the ones with spin in Ag or Au, have 11×11×4 k-points, or 13×13×5 in Cu.", "check_against_measurements": {"summary": "Six pure metals' faults were compared with the medians of electron microscopy's values (among them Cockayne 1971, Stobbs 1971, Jenkins 1972, Carter 1977, Mills 1989 and Balk 2001), and the ratio between two of them was about 30% off. Five solutes' slopes were 1.6 mJ/m² off for each at.%, against 2.7 for predicting no change: Sn in Ag (Ruff 1967), and in Cu, where ours were all steeper, Al (Carter 1977 and others), Mn (Phil. Mag. A 56, 161, 1987), Zn (Howie 1961) and Ge (J. Phys. Soc. Japan 18 Suppl. II, 118, 1963), the last two being single alloys of 8 to 10 at.% that we set against other studies' pure Cu. A sixth, Mg in Al (Kritzinger 1967), whose measured change is within its own error, was missed by 36. Those slopes took the pure metal as the zero. After tests in thicker stacks the third layer replaced it, and the same five are then 0.95 mJ/m² off, which is no fresh test. Differences between solutes were tested only within Cu, while nothing checks a solute in Au or the added volume.", "properties": {"slope of the stacking-fault energy": {"bar": "missed, with an error of 1.6 mJ/m² on five solutes in Cu and Ag, which is just at the bar and beats the 2.7 of predicting no change, though counting an imprecise measurement in Al would make both about 15, and the slope's zero has since been changed", "least_change_taken_as_resolved": "2.4 mJ/m² per at.%"}}}, "limits": "All is at 0 K. The solute takes the place of a metal atom and lies at random, so it doesn't gather at the fault, and whether it would dissolve or precipitate isn't tested. Each solute has six images of itself two bond lengths away in its layer, with their spins parallel. The third layer is the slope's zero, which leaves out whatever the solute does from afar, as by swelling the lattice. For six solutes in Cu, five of them picked since their third layer lay far from the pure metal's value, stacks of twelve layers gave slopes within 1.0 mJ/m² of these with their own farthest layer as the zero, and within 2.6 with the pure metal as the zero. All four slopes that were checked in Cu were 0.4 to 1.2 mJ/m² too negative, so the sign of a slope smaller than that is unsure. A solute with spin starts from one state in each cell, and no lower one is sought. In the DFT code, another start lowered the unrelaxed stack with the solute beside the fault by 0.04 to 0.06 eV for Ti in Ag, by 0.02 for V in Au, and by under 0.01 for six other pairs. There 0.01 eV is 0.4 mJ/m² in the slope, so the sign of Ti's in Ag is unsure.", "values": [{"property": "volume that one dissolved atom adds", "value": 3.155, "unit": "Å³"}, {"property": "stacking-fault energy of the pure metal", "value": 32.428, "unit": "mJ/m²"}, {"property": "slope of the stacking-fault energy", "value": -3.58, "unit": "mJ/m² per at.%"}], "report": "Au is fcc here, with a = 4.124 Å and a bulk modulus of 153 GPa.\nIn the grain, In (in place of one Au, 12 neighbours at 2.93 Å and the next at 4.13) changes the volume by +3.15 Å³, or +18% of one Au atom's. The learned potential PET-OMat relaxed that cell, and r²SCAN's forces on it were too small to ask for a further step.\nAt 0 K, the intrinsic stacking fault of pure Au costs 32.4 mJ/m². With In as a quarter of the first, second or third layer from the fault, it costs -1.7, 16.7 or 29.9. In so thin a stack the solute's images can shift all three alike, so the third is taken as the zero. A random solution has the first two's differences from it on both sides of the fault, so each at.% changes the fault's energy by -3.58 mJ/m².", "cells": [{"cell": "clean grain", "dft_version": "0.2.0", "k_mesh": [6, 6, 6], "energy_eV": -1421658.4147126144, "stress_GPa": [[-0.0061, 0.0, 0.0], [0.0, -0.0061, 0.0], [0.0, 0.0, -0.0061]], "total_site_moment_bohr_magnetons": 0.0, "start_made_by": "the ideal lattice", "start_angstrom": {"symbols": ["Au", "Au", "Au", "Au", "Au", "Au", "Au", "Au", "Au", "Au", "Au", "Au", "Au", "Au", "Au", "Au", "Au", "Au", "Au", "Au", "Au", "Au", "Au", "Au", "Au", "Au", "Au", "Au", "Au", "Au", "Au", "Au", "Au", "Au", "Au", "Au", "Au", "Au", "Au", "Au", "Au", "Au", "Au", "Au", "Au", "Au", "Au", "Au", "Au", "Au", "Au", "Au", "Au", "Au", "Au", "Au", "Au", "Au", "Au", "Au", "Au", "Au", "Au", "Au", "Au", "Au", "Au", "Au", "Au", "Au", "Au", "Au", "Au", "Au", "Au", "Au", "Au", "Au", "Au", "Au", "Au", "Au", "Au", "Au", "Au", "Au", "Au", "Au", "Au", "Au", "Au", "Au", "Au", "Au", "Au", "Au", "Au", "Au", "Au", "Au", "Au", "Au", "Au", "Au", "Au", "Au", "Au", "Au"], "cell": [[12.3729, 0.0, 0.0], [0.0, 12.3729, 0.0], [0.0, 0.0, 12.3729]], "positions": [[0.0, 0.0, 0.0], [0.0, 2.06215, 2.06215], [2.06215, 0.0, 2.06215], [2.06215, 2.06215, 0.0], [0.0, 0.0, 4.1243], [0.0, 2.06215, 6.18645], [2.06215, 0.0, 6.18645], [2.06215, 2.06215, 4.1243], [0.0, 0.0, 8.2486], [0.0, 2.06215, 10.31075], [2.06215, 0.0, 10.31075], [2.06215, 2.06215, 8.2486], [0.0, 4.1243, 0.0], [0.0, 6.18645, 2.06215], [2.06215, 4.1243, 2.06215], [2.06215, 6.18645, 0.0], [0.0, 4.1243, 4.1243], [0.0, 6.18645, 6.18645], [2.06215, 4.1243, 6.18645], [2.06215, 6.18645, 4.1243], [0.0, 4.1243, 8.2486], [0.0, 6.18645, 10.31075], [2.06215, 4.1243, 10.31075], [2.06215, 6.18645, 8.2486], [0.0, 8.2486, 0.0], [0.0, 10.31075, 2.06215], [2.06215, 8.2486, 2.06215], [2.06215, 10.31075, 0.0], [0.0, 8.2486, 4.1243], [0.0, 10.31075, 6.18645], [2.06215, 8.2486, 6.18645], [2.06215, 10.31075, 4.1243], [0.0, 8.2486, 8.2486], [0.0, 10.31075, 10.31075], [2.06215, 8.2486, 10.31075], [2.06215, 10.31075, 8.2486], [4.1243, 0.0, 0.0], [4.1243, 2.06215, 2.06215], [6.18645, 0.0, 2.06215], [6.18645, 2.06215, 0.0], [4.1243, 0.0, 4.1243], [4.1243, 2.06215, 6.18645], [6.18645, 0.0, 6.18645], [6.18645, 2.06215, 4.1243], [4.1243, 0.0, 8.2486], [4.1243, 2.06215, 10.31075], [6.18645, 0.0, 10.31075], [6.18645, 2.06215, 8.2486], [4.1243, 4.1243, 0.0], [4.1243, 6.18645, 2.06215], [6.18645, 4.1243, 2.06215], [6.18645, 6.18645, 0.0], [4.1243, 4.1243, 4.1243], [4.1243, 6.18645, 6.18645], [6.18645, 4.1243, 6.18645], [6.18645, 6.18645, 4.1243], [4.1243, 4.1243, 8.2486], [4.1243, 6.18645, 10.31075], [6.18645, 4.1243, 10.31075], [6.18645, 6.18645, 8.2486], [4.1243, 8.2486, 0.0], [4.1243, 10.31075, 2.06215], [6.18645, 8.2486, 2.06215], [6.18645, 10.31075, 0.0], [4.1243, 8.2486, 4.1243], [4.1243, 10.31075, 6.18645], [6.18645, 8.2486, 6.18645], [6.18645, 10.31075, 4.1243], [4.1243, 8.2486, 8.2486], [4.1243, 10.31075, 10.31075], [6.18645, 8.2486, 10.31075], [6.18645, 10.31075, 8.2486], [8.2486, 0.0, 0.0], [8.2486, 2.06215, 2.06215], [10.31075, 0.0, 2.06215], [10.31075, 2.06215, 0.0], [8.2486, 0.0, 4.1243], [8.2486, 2.06215, 6.18645], [10.31075, 0.0, 6.18645], [10.31075, 2.06215, 4.1243], [8.2486, 0.0, 8.2486], [8.2486, 2.06215, 10.31075], [10.31075, 0.0, 10.31075], [10.31075, 2.06215, 8.2486], [8.2486, 4.1243, 0.0], [8.2486, 6.18645, 2.06215], [10.31075, 4.1243, 2.06215], [10.31075, 6.18645, 0.0], [8.2486, 4.1243, 4.1243], [8.2486, 6.18645, 6.18645], [10.31075, 4.1243, 6.18645], [10.31075, 6.18645, 4.1243], [8.2486, 4.1243, 8.2486], [8.2486, 6.18645, 10.31075], [10.31075, 4.1243, 10.31075], [10.31075, 6.18645, 8.2486], [8.2486, 8.2486, 0.0], [8.2486, 10.31075, 2.06215], [10.31075, 8.2486, 2.06215], [10.31075, 10.31075, 0.0], [8.2486, 8.2486, 4.1243], [8.2486, 10.31075, 6.18645], [10.31075, 8.2486, 6.18645], [10.31075, 10.31075, 4.1243], [8.2486, 8.2486, 8.2486], [8.2486, 10.31075, 10.31075], [10.31075, 8.2486, 10.31075], [10.31075, 10.31075, 8.2486]]}, "relaxed_by_dft_angstrom": {"symbols": ["Au", "Au", "Au", "Au", "Au", "Au", "Au", "Au", "Au", "Au", "Au", "Au", "Au", "Au", "Au", "Au", "Au", "Au", "Au", "Au", "Au", "Au", "Au", "Au", "Au", "Au", "Au", "Au", "Au", "Au", "Au", "Au", "Au", "Au", "Au", "Au", "Au", "Au", "Au", "Au", "Au", "Au", "Au", "Au", "Au", "Au", "Au", "Au", "Au", "Au", "Au", "Au", "Au", "Au", "Au", "Au", "Au", "Au", "Au", "Au", "Au", "Au", "Au", "Au", "Au", "Au", "Au", "Au", "Au", "Au", "Au", "Au", "Au", "Au", "Au", "Au", "Au", "Au", "Au", "Au", "Au", "Au", "Au", "Au", "Au", "Au", "Au", "Au", "Au", "Au", "Au", "Au", "Au", "Au", "Au", "Au", "Au", "Au", "Au", "Au", "Au", "Au", "Au", "Au", "Au", "Au", "Au", "Au"], "cell": [[12.3729, 0.0, 0.0], [0.0, 12.3729, 0.0], [0.0, 0.0, 12.3729]], "positions": [[0.0, 0.0, 0.0], [0.0, 2.06215, 2.06215], [2.06215, 0.0, 2.06215], [2.06215, 2.06215, 0.0], [0.0, 0.0, 4.1243], [0.0, 2.06215, 6.18645], [2.06215, 0.0, 6.18645], [2.06215, 2.06215, 4.1243], [0.0, 0.0, 8.2486], [0.0, 2.06215, 10.31075], [2.06215, 0.0, 10.31075], [2.06215, 2.06215, 8.2486], [0.0, 4.1243, 0.0], [0.0, 6.18645, 2.06215], [2.06215, 4.1243, 2.06215], [2.06215, 6.18645, 0.0], [0.0, 4.1243, 4.1243], [0.0, 6.18645, 6.18645], [2.06215, 4.1243, 6.18645], [2.06215, 6.18645, 4.1243], [0.0, 4.1243, 8.2486], [0.0, 6.18645, 10.31075], [2.06215, 4.1243, 10.31075], [2.06215, 6.18645, 8.2486], [0.0, 8.2486, 0.0], [0.0, 10.31075, 2.06215], [2.06215, 8.2486, 2.06215], [2.06215, 10.31075, 0.0], [0.0, 8.2486, 4.1243], [0.0, 10.31075, 6.18645], [2.06215, 8.2486, 6.18645], [2.06215, 10.31075, 4.1243], [0.0, 8.2486, 8.2486], [0.0, 10.31075, 10.31075], [2.06215, 8.2486, 10.31075], [2.06215, 10.31075, 8.2486], [4.1243, 0.0, 0.0], [4.1243, 2.06215, 2.06215], [6.18645, 0.0, 2.06215], [6.18645, 2.06215, 0.0], [4.1243, 0.0, 4.1243], [4.1243, 2.06215, 6.18645], [6.18645, 0.0, 6.18645], [6.18645, 2.06215, 4.1243], [4.1243, 0.0, 8.2486], [4.1243, 2.06215, 10.31075], [6.18645, 0.0, 10.31075], [6.18645, 2.06215, 8.2486], [4.1243, 4.1243, 0.0], [4.1243, 6.18645, 2.06215], [6.18645, 4.1243, 2.06215], [6.18645, 6.18645, 0.0], [4.1243, 4.1243, 4.1243], [4.1243, 6.18645, 6.18645], [6.18645, 4.1243, 6.18645], [6.18645, 6.18645, 4.1243], [4.1243, 4.1243, 8.2486], [4.1243, 6.18645, 10.31075], [6.18645, 4.1243, 10.31075], [6.18645, 6.18645, 8.2486], [4.1243, 8.2486, 0.0], [4.1243, 10.31075, 2.06215], [6.18645, 8.2486, 2.06215], [6.18645, 10.31075, 0.0], [4.1243, 8.2486, 4.1243], [4.1243, 10.31075, 6.18645], [6.18645, 8.2486, 6.18645], [6.18645, 10.31075, 4.1243], [4.1243, 8.2486, 8.2486], [4.1243, 10.31075, 10.31075], [6.18645, 8.2486, 10.31075], [6.18645, 10.31075, 8.2486], [8.2486, 0.0, 0.0], [8.2486, 2.06215, 2.06215], [10.31075, 0.0, 2.06215], [10.31075, 2.06215, 0.0], [8.2486, 0.0, 4.1243], [8.2486, 2.06215, 6.18645], [10.31075, 0.0, 6.18645], [10.31075, 2.06215, 4.1243], [8.2486, 0.0, 8.2486], [8.2486, 2.06215, 10.31075], [10.31075, 0.0, 10.31075], [10.31075, 2.06215, 8.2486], [8.2486, 4.1243, 0.0], [8.2486, 6.18645, 2.06215], [10.31075, 4.1243, 2.06215], [10.31075, 6.18645, 0.0], [8.2486, 4.1243, 4.1243], [8.2486, 6.18645, 6.18645], [10.31075, 4.1243, 6.18645], [10.31075, 6.18645, 4.1243], [8.2486, 4.1243, 8.2486], [8.2486, 6.18645, 10.31075], [10.31075, 4.1243, 10.31075], [10.31075, 6.18645, 8.2486], [8.2486, 8.2486, 0.0], [8.2486, 10.31075, 2.06215], [10.31075, 8.2486, 2.06215], [10.31075, 10.31075, 0.0], [8.2486, 8.2486, 4.1243], [8.2486, 10.31075, 6.18645], [10.31075, 8.2486, 6.18645], [10.31075, 10.31075, 4.1243], [8.2486, 8.2486, 8.2486], [8.2486, 10.31075, 10.31075], [10.31075, 8.2486, 10.31075], [10.31075, 10.31075, 8.2486]]}}, {"cell": "grain with one In", "site": "in place of one Au, 12 neighbours at 2.93 Å and the next at 4.13", "energy_from_the_grain_eV": 0.0, "k_mesh": [6, 6, 6], "energy_eV": -1414107.228525879, "stress_GPa": [[-0.2606, -0.0, -0.0], [-0.0, -0.2606, -0.0], [-0.0, -0.0, -0.2606]], "total_site_moment_bohr_magnetons": 0.0, "start_made_by": "relaxation in the learned potential PET-OMat", "start_angstrom": {"symbols": ["In", "Au", "Au", "Au", "Au", "Au", "Au", "Au", "Au", "Au", "Au", "Au", "Au", "Au", "Au", "Au", "Au", "Au", "Au", "Au", "Au", "Au", "Au", "Au", "Au", "Au", "Au", "Au", "Au", "Au", "Au", "Au", "Au", "Au", "Au", "Au", "Au", "Au", "Au", "Au", "Au", "Au", "Au", "Au", "Au", "Au", "Au", "Au", "Au", "Au", "Au", "Au", "Au", "Au", "Au", "Au", "Au", "Au", "Au", "Au", "Au", "Au", "Au", "Au", "Au", "Au", "Au", "Au", "Au", "Au", "Au", "Au", "Au", "Au", "Au", "Au", "Au", "Au", "Au", "Au", "Au", "Au", "Au", "Au", "Au", "Au", "Au", "Au", "Au", "Au", "Au", "Au", "Au", "Au", "Au", "Au", "Au", "Au", "Au", "Au", "Au", "Au", "Au", "Au", "Au", "Au", "Au", "Au"], "cell": [[12.3729, 0.0, 0.0], [0.0, 12.3729, 0.0], [0.0, 0.0, 12.3729]], "positions": [[0.001141, 0.002503, 0.005775], [0.001141, 2.076135, 2.079407], [2.074774, 0.002503, 2.079407], [2.074774, 2.076135, 0.005775], [0.001141, 0.002503, 4.140573], [0.001141, 2.067404, 6.192225], [2.066042, 0.002503, 6.192225], [2.06692, 2.068282, 4.134956], [0.001141, 0.002503, 8.243877], [0.001141, 2.076135, 10.305043], [2.074774, 0.002503, 10.305043], [2.06692, 2.068282, 8.249494], [0.001141, 4.137301, 0.005775], [0.001141, 6.188953, 2.070676], [2.06692, 4.131684, 2.071554], [2.066042, 6.188953, 0.005775], [0.001141, 4.134531, 4.137803], [0.001141, 6.188953, 6.192225], [2.065831, 4.128586, 6.192225], [2.065831, 6.188953, 4.131858], [0.001141, 4.134531, 8.246647], [0.001141, 6.188953, 10.313774], [2.06692, 4.131684, 10.312896], [2.065831, 6.188953, 8.252592], [0.001141, 8.240605, 0.005775], [0.001141, 10.301771, 2.079407], [2.06692, 8.246222, 2.071554], [2.074774, 10.301771, 0.005775], [0.001141, 8.243376, 4.137803], [0.001141, 10.310502, 6.192225], [2.065831, 8.24932, 6.192225], [2.06692, 10.309624, 4.134956], [0.001141, 8.243376, 8.246647], [0.001141, 10.301771, 10.305043], [2.06692, 8.246222, 10.312896], [2.06692, 10.309624, 8.249494], [4.13594, 0.002503, 0.005775], [4.130322, 2.068282, 2.071554], [6.187591, 0.002503, 2.070676], [6.187591, 2.067404, 0.005775], [4.133169, 0.002503, 4.137803], [4.127225, 2.067193, 6.192225], [6.187591, 0.002503, 6.192225], [6.187591, 2.067193, 4.131858], [4.133169, 0.002503, 8.246647], [4.130322, 2.068282, 10.312896], [6.187591, 0.002503, 10.313774], [6.187591, 2.067193, 8.252592], [4.133169, 4.134531, 0.005775], [4.127225, 6.188953, 2.070465], [6.187591, 4.128586, 2.070465], [6.187591, 6.188953, 0.005775], [4.127088, 4.12845, 4.131722], [4.126956, 6.188953, 6.192225], [6.187591, 4.128318, 6.192225], [6.187591, 6.188953, 4.13159], [4.127088, 4.12845, 8.252728], [4.127225, 6.188953, 10.313985], [6.187591, 4.128586, 10.313985], [6.187591, 6.188953, 8.252861], [4.133169, 8.243376, 0.005775], [4.130322, 10.309624, 2.071554], [6.187591, 8.24932, 2.070465], [6.187591, 10.310502, 0.005775], [4.127088, 8.249456, 4.131722], [4.127225, 10.310713, 6.192225], [6.187591, 8.249589, 6.192225], [6.187591, 10.310713, 4.131858], [4.127088, 8.249456, 8.252728], [4.130322, 10.309624, 10.312896], [6.187591, 8.24932, 10.313985], [6.187591, 10.310713, 8.252592], [8.239243, 0.002503, 0.005775], [8.244861, 2.068282, 2.071554], [10.300409, 0.002503, 2.079407], [10.300409, 2.076135, 0.005775], [8.242014, 0.002503, 4.137803], [8.247958, 2.067193, 6.192225], [10.309141, 0.002503, 6.192225], [10.308263, 2.068282, 4.134956], [8.242014, 0.002503, 8.246647], [8.244861, 2.068282, 10.312896], [10.300409, 0.002503, 10.305043], [10.308263, 2.068282, 8.249494], [8.242014, 4.134531, 0.005775], [8.247958, 6.188953, 2.070465], [10.308263, 4.131684, 2.071554], [10.309141, 6.188953, 0.005775], [8.248094, 4.12845, 4.131722], [8.248227, 6.188953, 6.192225], [10.309352, 4.128586, 6.192225], [10.309352, 6.188953, 4.131858], [8.248094, 4.12845, 8.252728], [8.247958, 6.188953, 10.313985], [10.308263, 4.131684, 10.312896], [10.309352, 6.188953, 8.252592], [8.242014, 8.243376, 0.005775], [8.244861, 10.309624, 2.071554], [10.308263, 8.246222, 2.071554], [10.300409, 10.301771, 0.005775], [8.248094, 8.249456, 4.131722], [8.247958, 10.310713, 6.192225], [10.309352, 8.24932, 6.192225], [10.308263, 10.309624, 4.134956], [8.248094, 8.249456, 8.252728], [8.244861, 10.309624, 10.312896], [10.308263, 8.246222, 10.312896], [10.308263, 10.309624, 8.249494]]}, "relaxed_by_dft_angstrom": {"symbols": ["In", "Au", "Au", "Au", "Au", "Au", "Au", "Au", "Au", "Au", "Au", "Au", "Au", "Au", "Au", "Au", "Au", "Au", "Au", "Au", "Au", "Au", "Au", "Au", "Au", "Au", "Au", "Au", "Au", "Au", "Au", "Au", "Au", "Au", "Au", "Au", "Au", "Au", "Au", "Au", "Au", "Au", "Au", "Au", "Au", "Au", "Au", "Au", "Au", "Au", "Au", "Au", "Au", "Au", "Au", "Au", "Au", "Au", "Au", "Au", "Au", "Au", "Au", "Au", "Au", "Au", "Au", "Au", "Au", "Au", "Au", "Au", "Au", "Au", "Au", "Au", "Au", "Au", "Au", "Au", "Au", "Au", "Au", "Au", "Au", "Au", "Au", "Au", "Au", "Au", "Au", "Au", "Au", "Au", "Au", "Au", "Au", "Au", "Au", "Au", "Au", "Au", "Au", "Au", "Au", "Au", "Au", "Au"], "cell": [[12.3729, 0.0, 0.0], [0.0, 12.3729, 0.0], [0.0, 0.0, 12.3729]], "positions": [[0.001141, 0.002503, 0.005775], [0.001141, 2.076135, 2.079407], [2.074773, 0.002503, 2.079407], [2.074773, 2.076135, 0.005775], [0.001141, 0.002503, 4.140573], [0.001141, 2.067404, 6.192225], [2.066042, 0.002503, 6.192225], [2.06692, 2.068282, 4.134956], [0.001141, 0.002503, 8.243877], [0.001141, 2.076135, 10.305043], [2.074773, 0.002503, 10.305043], [2.06692, 2.068282, 8.249494], [0.001141, 4.137301, 0.005775], [0.001141, 6.188953, 2.070676], [2.06692, 4.131684, 2.071554], [2.066042, 6.188953, 0.005775], [0.001141, 4.134531, 4.137803], [0.001141, 6.188953, 6.192225], [2.065831, 4.128586, 6.192225], [2.065831, 6.188953, 4.131858], [0.001141, 4.134531, 8.246647], [0.001141, 6.188953, 10.313774], [2.06692, 4.131684, 10.312896], [2.065831, 6.188953, 8.252592], [0.001141, 8.240605, 0.005775], [0.001141, 10.301771, 2.079407], [2.06692, 8.246222, 2.071554], [2.074773, 10.301771, 0.005775], [0.001141, 8.243375, 4.137803], [0.001141, 10.310502, 6.192225], [2.065831, 8.24932, 6.192225], [2.06692, 10.309624, 4.134956], [0.001141, 8.243375, 8.246647], [0.001141, 10.301771, 10.305043], [2.06692, 8.246222, 10.312896], [2.06692, 10.309624, 8.249494], [4.135939, 0.002503, 0.005775], [4.130322, 2.068282, 2.071554], [6.187591, 0.002503, 2.070676], [6.187591, 2.067404, 0.005775], [4.133169, 0.002503, 4.137803], [4.127224, 2.067193, 6.192225], [6.187591, 0.002503, 6.192225], [6.187591, 2.067193, 4.131858], [4.133169, 0.002503, 8.246647], [4.130322, 2.068282, 10.312896], [6.187591, 0.002503, 10.313774], [6.187591, 2.067193, 8.252592], [4.133169, 4.134531, 0.005775], [4.127224, 6.188953, 2.070465], [6.187591, 4.128586, 2.070465], [6.187591, 6.188953, 0.005775], [4.127088, 4.12845, 4.131722], [4.126956, 6.188953, 6.192225], [6.187591, 4.128318, 6.192225], [6.187591, 6.188953, 4.13159], [4.127088, 4.12845, 8.252728], [4.127224, 6.188953, 10.313985], [6.187591, 4.128586, 10.313985], [6.187591, 6.188953, 8.252861], [4.133169, 8.243375, 0.005775], [4.130322, 10.309624, 2.071554], [6.187591, 8.24932, 2.070465], [6.187591, 10.310502, 0.005775], [4.127088, 8.249456, 4.131722], [4.127224, 10.310713, 6.192225], [6.187591, 8.249589, 6.192225], [6.187591, 10.310713, 4.131858], [4.127088, 8.249456, 8.252728], [4.130322, 10.309624, 10.312896], [6.187591, 8.24932, 10.313985], [6.187591, 10.310713, 8.252592], [8.239243, 0.002503, 0.005775], [8.24486, 2.068282, 2.071554], [10.300409, 0.002503, 2.079407], [10.300409, 2.076135, 0.005775], [8.242014, 0.002503, 4.137803], [8.247958, 2.067193, 6.192225], [10.30914, 0.002503, 6.192225], [10.308262, 2.068282, 4.134956], [8.242014, 0.002503, 8.246647], [8.24486, 2.068282, 10.312896], [10.300409, 0.002503, 10.305043], [10.308262, 2.068282, 8.249494], [8.242014, 4.134531, 0.005775], [8.247958, 6.188953, 2.070465], [10.308262, 4.131684, 2.071554], [10.30914, 6.188953, 0.005775], [8.248094, 4.12845, 4.131722], [8.248227, 6.188953, 6.192225], [10.309351, 4.128586, 6.192225], [10.309351, 6.188953, 4.131858], [8.248094, 4.12845, 8.252728], [8.247958, 6.188953, 10.313985], [10.308262, 4.131684, 10.312896], [10.309351, 6.188953, 8.252592], [8.242014, 8.243375, 0.005775], [8.24486, 10.309624, 2.071554], [10.308262, 8.246222, 2.071554], [10.300409, 10.301771, 0.005775], [8.248094, 8.249456, 4.131722], [8.247958, 10.310713, 6.192225], [10.309351, 8.24932, 6.192225], [10.308262, 10.309624, 4.134956], [8.248094, 8.249456, 8.252728], [8.24486, 10.309624, 10.312896], [10.308262, 8.246222, 10.312896], [10.308262, 10.309624, 8.249494]]}}, {"cell": "close-packed stack, pure, with no fault", "dft_version": "0.2.0", "k_mesh": [15, 15, 5], "energy_eV": -315924.10330173257, "stress_GPa": [[-0.015, 0.0, -0.0], [0.0, -0.015, -0.0], [-0.0, -0.0, -0.097]], "total_site_moment_bohr_magnetons": 0.0, "start_made_by": "the ideal lattice", "start_angstrom": {"symbols": ["Au", "Au", "Au", "Au", "Au", "Au", "Au", "Au", "Au", "Au", "Au", "Au", "Au", "Au", "Au", "Au", "Au", "Au", "Au", "Au", "Au", "Au", "Au", "Au"], "cell": [[5.832217, -0.0, -0.0], [2.916108, 5.050848, -0.0], [0.0, -0.0, 14.285955]], "positions": [[0.0, 0.0, 0.0], [1.458054, 2.525424, -0.0], [2.916108, -0.0, -0.0], [4.374163, 2.525424, -0.0], [1.458054, 0.841808, 2.380993], [2.916108, 3.367232, 2.380993], [4.374163, 0.841808, 2.380993], [5.832217, 3.367232, 2.380993], [2.916108, 1.683616, 4.761985], [4.374163, 4.20904, 4.761985], [5.832217, 1.683616, 4.761985], [7.290271, 4.20904, 4.761985], [4.374163, 2.525424, 7.142978], [2.916108, -0.0, 7.142978], [1.458054, 2.525424, 7.142978], [-0.0, -0.0, 7.142978], [5.832217, 3.367232, 9.52397], [4.374163, 0.841808, 9.52397], [2.916108, 3.367232, 9.52397], [1.458054, 0.841808, 9.52397], [7.290271, 4.20904, 11.904963], [5.832217, 1.683616, 11.904963], [4.374163, 4.20904, 11.904963], [2.916108, 1.683616, 11.904963]]}, "relaxed_by_dft_angstrom": {"symbols": ["Au", "Au", "Au", "Au", "Au", "Au", "Au", "Au", "Au", "Au", "Au", "Au", "Au", "Au", "Au", "Au", "Au", "Au", "Au", "Au", "Au", "Au", "Au", "Au"], "cell": [[5.832217, 0.0, 0.0], [2.916108, 5.050848, 0.0], [0.0, 0.0, 14.285955]], "positions": [[0.0, 0.0, 0.0], [1.458054, 2.525424, 0.0], [2.916109, 0.0, 0.0], [4.374163, 2.525424, 0.0], [1.458054, 0.841808, 2.380993], [2.916108, 3.367232, 2.380993], [4.374163, 0.841808, 2.380993], [5.832217, 3.367232, 2.380993], [2.916108, 1.683616, 4.761985], [4.374162, 4.20904, 4.761985], [5.832217, 1.683616, 4.761985], [7.290271, 4.20904, 4.761985], [4.374163, 2.525424, 7.142978], [2.916109, 0.0, 7.142978], [1.458054, 2.525424, 7.142978], [0.0, 0.0, 7.142978], [5.832217, 3.367232, 9.52397], [4.374163, 0.841808, 9.52397], [2.916108, 3.367232, 9.52397], [1.458054, 0.841808, 9.52397], [7.290271, 4.20904, 11.904963], [5.832217, 1.683616, 11.904963], [4.374162, 4.20904, 11.904963], [2.916108, 1.683616, 11.904963]]}}, {"cell": "close-packed stack, pure, with a fault", "dft_version": "0.2.0", "k_mesh": [15, 15, 5], "energy_eV": -315924.04367956345, "stress_GPa": [[0.1428, 0.0055, 0.0061], [0.0055, 0.1492, -0.0035], [0.0061, -0.0035, -0.6227]], "total_site_moment_bohr_magnetons": 0.0, "start_made_by": "the ideal lattice", "start_angstrom": {"symbols": ["Au", "Au", "Au", "Au", "Au", "Au", "Au", "Au", "Au", "Au", "Au", "Au", "Au", "Au", "Au", "Au", "Au", "Au", "Au", "Au", "Au", "Au", "Au", "Au"], "cell": [[5.832217, -0.0, -0.0], [2.916108, 5.050848, -0.0], [-1.458054, 0.841808, 14.285955]], "positions": [[0.0, 0.0, 0.0], [1.458054, 2.525424, -0.0], [2.916108, -0.0, -0.0], [4.374163, 2.525424, -0.0], [1.458054, 0.841808, 2.380993], [2.916108, 3.367232, 2.380993], [4.374163, 0.841808, 2.380993], [5.832217, 3.367232, 2.380993], [2.916108, 1.683616, 4.761985], [4.374163, 4.20904, 4.761985], [5.832217, 1.683616, 4.761985], [7.290271, 4.20904, 4.761985], [4.374163, 2.525424, 7.142978], [5.832217, 5.050848, 7.142978], [1.458054, 2.525424, 7.142978], [2.916108, 5.050848, 7.142978], [5.832217, 3.367232, 9.52397], [4.374163, 0.841808, 9.52397], [2.916108, 3.367232, 9.52397], [1.458054, 0.841808, 9.52397], [1.458054, 4.20904, 11.904963], [0.0, 1.683616, 11.904963], [4.374163, 4.20904, 11.904963], [2.916108, 1.683616, 11.904963]]}, "relaxed_by_dft_angstrom": {"symbols": ["Au", "Au", "Au", "Au", "Au", "Au", "Au", "Au", "Au", "Au", "Au", "Au", "Au", "Au", "Au", "Au", "Au", "Au", "Au", "Au", "Au", "Au", "Au", "Au"], "cell": [[5.832217, 0.0, 0.0], [2.916108, 5.050848, 0.0], [-1.458054, 0.841808, 14.285955]], "positions": [[-7.6e-05, 4.4e-05, 0.008715], [1.457978, 2.525468, 0.008715], [2.916033, 4.4e-05, 0.008715], [4.374087, 2.525468, 0.008715], [1.45807, 0.841799, 2.394103], [2.916124, 3.367223, 2.394103], [4.374178, 0.841799, 2.394103], [5.832232, 3.367223, 2.394103], [2.916099, 1.683621, 4.766628], [4.374153, 4.209045, 4.766628], [5.832208, 1.683621, 4.766628], [7.290262, 4.209045, 4.766628], [4.374172, 2.525419, 7.138335], [5.832226, 5.050843, 7.138335], [1.458063, 2.525419, 7.138335], [2.916117, 5.050843, 7.138335], [5.832201, 3.367241, 9.51086], [4.374147, 0.841817, 9.51086], [2.916093, 3.367241, 9.51086], [1.458039, 0.841817, 9.51086], [1.45813, 4.208996, 11.896248], [7.6e-05, 1.683572, 11.896248], [4.374238, 4.208996, 11.896248], [2.916184, 1.683572, 11.896248]]}}, {"cell": "close-packed stack, one In, with no fault", "k_mesh": [15, 15, 5], "energy_eV": -308372.92948938627, "stress_GPa": [[0.0226, 0.0, -0.0], [0.0, 0.0226, -0.0], [-0.0, -0.0, -0.0809]], "total_site_moment_bohr_magnetons": 0.0, "start_made_by": "the ideal lattice", "start_angstrom": {"symbols": ["In", "Au", "Au", "Au", "Au", "Au", "Au", "Au", "Au", "Au", "Au", "Au", "Au", "Au", "Au", "Au", "Au", "Au", "Au", "Au", "Au", "Au", "Au", "Au"], "cell": [[5.847773, -0.0, 0.0], [2.923887, 5.06432, 0.0], [0.0, -0.0, 14.32406]], "positions": [[0.0, 0.0, 0.0], [1.461943, 2.53216, 0.0], [2.923887, -0.0, 0.0], [4.38583, 2.53216, 0.0], [1.461943, 0.844053, 2.387343], [2.923887, 3.376213, 2.387343], [4.38583, 0.844053, 2.387343], [5.847773, 3.376213, 2.387343], [2.923887, 1.688107, 4.774687], [4.38583, 4.220267, 4.774687], [5.847773, 1.688107, 4.774687], [7.309716, 4.220267, 4.774687], [4.38583, 2.53216, 7.16203], [2.923887, -0.0, 7.16203], [1.461943, 2.53216, 7.16203], [0.0, -0.0, 7.16203], [5.847773, 3.376213, 9.549373], [4.38583, 0.844053, 9.549373], [2.923887, 3.376213, 9.549373], [1.461943, 0.844053, 9.549373], [7.309716, 4.220267, 11.936717], [5.847773, 1.688107, 11.936717], [4.38583, 4.220267, 11.936717], [2.923887, 1.688107, 11.936717]]}, "relaxed_by_dft_angstrom": {"symbols": ["In", "Au", "Au", "Au", "Au", "Au", "Au", "Au", "Au", "Au", "Au", "Au", "Au", "Au", "Au", "Au", "Au", "Au", "Au", "Au", "Au", "Au", "Au", "Au"], "cell": [[5.847773, 0.0, 0.0], [2.923887, 5.06432, 0.0], [0.0, 0.0, 14.32406]], "positions": [[-0.0, -0.0, 0.0], [1.461943, 2.53216, 0.0], [2.923886, -0.0, -0.0], [4.38583, 2.53216, 0.0], [1.464101, 0.845299, 2.406286], [2.923887, 3.373722, 2.406286], [4.383672, 0.845299, 2.406286], [5.847773, 3.376213, 2.409238], [2.923887, 1.688107, 4.795114], [4.38568, 4.220353, 4.786327], [5.847773, 1.687934, 4.786327], [7.309866, 4.220353, 4.786327], [4.38583, 2.53216, 7.16203], [2.923886, -0.0, 7.16203], [1.461943, 2.53216, 7.16203], [-0.0, -0.0, 7.16203], [5.847773, 3.376213, 9.528946], [4.385979, 0.843967, 9.537733], [2.923887, 3.376386, 9.537733], [1.461794, 0.843967, 9.537733], [7.307559, 4.219021, 11.917774], [5.847773, 1.690598, 11.917774], [4.387988, 4.219021, 11.917774], [2.923887, 1.688107, 11.914822]]}}, {"cell": "close-packed stack, one In in layer 1 from a fault", "k_mesh": [15, 15, 5], "energy_eV": -308372.93261857476, "stress_GPa": [[0.1778, -0.0027, 0.0157], [-0.0027, 0.1746, -0.0091], [0.0157, -0.0091, -0.3453]], "total_site_moment_bohr_magnetons": 0.0, "start_made_by": "the ideal lattice", "start_angstrom": {"symbols": ["In", "Au", "Au", "Au", "Au", "Au", "Au", "Au", "Au", "Au", "Au", "Au", "Au", "Au", "Au", "Au", "Au", "Au", "Au", "Au", "Au", "Au", "Au", "Au"], "cell": [[5.847773, -0.0, 0.0], [2.923887, 5.06432, 0.0], [-1.461943, 0.844053, 14.32406]], "positions": [[0.0, 0.0, 0.0], [1.461943, 2.53216, 0.0], [2.923887, -0.0, 0.0], [4.38583, 2.53216, 0.0], [1.461943, 0.844053, 2.387343], [2.923887, 3.376213, 2.387343], [4.38583, 0.844053, 2.387343], [5.847773, 3.376213, 2.387343], [2.923887, 1.688107, 4.774687], [4.38583, 4.220267, 4.774687], [5.847773, 1.688107, 4.774687], [7.309716, 4.220267, 4.774687], [4.38583, 2.53216, 7.16203], [5.847773, 5.06432, 7.16203], [1.461943, 2.53216, 7.16203], [2.923887, 5.06432, 7.16203], [5.847773, 3.376213, 9.549373], [4.38583, 0.844053, 9.549373], [2.923887, 3.376213, 9.549373], [1.461943, 0.844053, 9.549373], [1.461943, 4.220267, 11.936717], [0.0, 1.688107, 11.936717], [4.38583, 4.220267, 11.936717], [2.923887, 1.688107, 11.936717]]}, "relaxed_by_dft_angstrom": {"symbols": ["In", "Au", "Au", "Au", "Au", "Au", "Au", "Au", "Au", "Au", "Au", "Au", "Au", "Au", "Au", "Au", "Au", "Au", "Au", "Au", "Au", "Au", "Au", "Au"], "cell": [[5.847773, 0.0, 0.0], [2.923887, 5.06432, 0.0], [-1.461943, 0.844053, 14.32406]], "positions": [[0.000511, -0.000295, -0.00422], [1.465121, 2.530325, 0.006616], [2.924329, 0.002609, 0.008821], [4.383792, 2.530472, 0.008821], [1.462869, 0.843946, 2.413026], [2.924443, 3.375465, 2.413026], [4.385569, 0.844204, 2.415594], [5.848209, 3.375962, 2.408458], [2.923038, 1.688596, 4.798908], [4.386223, 4.22004, 4.787772], [5.848528, 1.688848, 4.786829], [7.309452, 4.219242, 4.786829], [4.387528, 2.532697, 7.159602], [5.848157, 5.06258, 7.159602], [1.459852, 2.533368, 7.162051], [2.923167, 5.064735, 7.160195], [5.84676, 3.376798, 9.530751], [4.38467, 0.844723, 9.529346], [2.924178, 3.375829, 9.527636], [1.462421, 0.843993, 9.527636], [1.462028, 4.217773, 11.911756], [0.002202, 1.689281, 11.911756], [4.38498, 4.220757, 11.914916], [2.920798, 1.68989, 11.914872]]}}, {"cell": "close-packed stack, one In in layer 2 from a fault", "k_mesh": [15, 15, 5], "energy_eV": -308372.89863603207, "stress_GPa": [[0.1727, 0.0001, 0.0194], [0.0001, 0.1729, -0.0112], [0.0194, -0.0112, -0.4564]], "total_site_moment_bohr_magnetons": 0.0, "start_made_by": "the ideal lattice", "start_angstrom": {"symbols": ["Au", "Au", "Au", "Au", "In", "Au", "Au", "Au", "Au", "Au", "Au", "Au", "Au", "Au", "Au", "Au", "Au", "Au", "Au", "Au", "Au", "Au", "Au", "Au"], "cell": [[5.847773, -0.0, 0.0], [2.923887, 5.06432, 0.0], [-1.461943, 0.844053, 14.32406]], "positions": [[0.0, 0.0, 0.0], [1.461943, 2.53216, 0.0], [2.923887, -0.0, 0.0], [4.38583, 2.53216, 0.0], [1.461943, 0.844053, 2.387343], [2.923887, 3.376213, 2.387343], [4.38583, 0.844053, 2.387343], [5.847773, 3.376213, 2.387343], [2.923887, 1.688107, 4.774687], [4.38583, 4.220267, 4.774687], [5.847773, 1.688107, 4.774687], [7.309716, 4.220267, 4.774687], [4.38583, 2.53216, 7.16203], [5.847773, 5.06432, 7.16203], [1.461943, 2.53216, 7.16203], [2.923887, 5.06432, 7.16203], [5.847773, 3.376213, 9.549373], [4.38583, 0.844053, 9.549373], [2.923887, 3.376213, 9.549373], [1.461943, 0.844053, 9.549373], [1.461943, 4.220267, 11.936717], [0.0, 1.688107, 11.936717], [4.38583, 4.220267, 11.936717], [2.923887, 1.688107, 11.936717]]}, "relaxed_by_dft_angstrom": {"symbols": ["Au", "Au", "Au", "Au", "In", "Au", "Au", "Au", "Au", "Au", "Au", "Au", "Au", "Au", "Au", "Au", "Au", "Au", "Au", "Au", "Au", "Au", "Au", "Au"], "cell": [[5.847773, 0.0, 0.0], [2.923887, 5.06432, 0.0], [-1.461943, 0.844053, 14.32406]], "positions": [[-0.003782, -0.002868, -0.006811], [1.462536, 2.53687, -0.006811], [2.929273, -0.00311, -0.011374], [4.386806, 2.531597, -0.019629], [1.462582, 0.843685, 2.385513], [2.924899, 3.375629, 2.399232], [4.385995, 0.844435, 2.39842], [5.847525, 3.37588, 2.39842], [2.925744, 1.688482, 4.793374], [4.386433, 4.21847, 4.793374], [5.846106, 1.689069, 4.794989], [7.30936, 4.220473, 4.801322], [4.385009, 2.532634, 7.180271], [5.846287, 5.065178, 7.171591], [1.462438, 2.530859, 7.168335], [2.925261, 5.064542, 7.168335], [5.84965, 3.376068, 9.539343], [4.386894, 0.842501, 9.539343], [2.921283, 3.377717, 9.540149], [1.460079, 0.84513, 9.542244], [1.460666, 4.221004, 11.919156], [-0.001877, 1.68919, 11.923447], [4.385386, 4.219562, 11.914183], [2.924274, 1.688844, 11.914183]]}}, {"cell": "close-packed stack, one In in layer 3 from a fault", "k_mesh": [15, 15, 5], "energy_eV": -308372.8742725976, "stress_GPa": [[0.187, 0.0026, 0.0225], [0.0026, 0.19, -0.013], [0.0225, -0.013, -0.5867]], "total_site_moment_bohr_magnetons": 0.0, "start_made_by": "the ideal lattice", "start_angstrom": {"symbols": ["Au", "Au", "Au", "Au", "Au", "Au", "Au", "Au", "In", "Au", "Au", "Au", "Au", "Au", "Au", "Au", "Au", "Au", "Au", "Au", "Au", "Au", "Au", "Au"], "cell": [[5.847773, -0.0, 0.0], [2.923887, 5.06432, 0.0], [-1.461943, 0.844053, 14.32406]], "positions": [[0.0, 0.0, 0.0], [1.461943, 2.53216, 0.0], [2.923887, -0.0, 0.0], [4.38583, 2.53216, 0.0], [1.461943, 0.844053, 2.387343], [2.923887, 3.376213, 2.387343], [4.38583, 0.844053, 2.387343], [5.847773, 3.376213, 2.387343], [2.923887, 1.688107, 4.774687], [4.38583, 4.220267, 4.774687], [5.847773, 1.688107, 4.774687], [7.309716, 4.220267, 4.774687], [4.38583, 2.53216, 7.16203], [5.847773, 5.06432, 7.16203], [1.461943, 2.53216, 7.16203], [2.923887, 5.06432, 7.16203], [5.847773, 3.376213, 9.549373], [4.38583, 0.844053, 9.549373], [2.923887, 3.376213, 9.549373], [1.461943, 0.844053, 9.549373], [1.461943, 4.220267, 11.936717], [0.0, 1.688107, 11.936717], [4.38583, 4.220267, 11.936717], [2.923887, 1.688107, 11.936717]]}, "relaxed_by_dft_angstrom": {"symbols": ["Au", "Au", "Au", "Au", "Au", "Au", "Au", "Au", "In", "Au", "Au", "Au", "Au", "Au", "Au", "Au", "Au", "Au", "Au", "Au", "Au", "Au", "Au", "Au"], "cell": [[5.847773, 0.0, 0.0], [2.923887, 5.06432, 0.0], [-1.461943, 0.844053, 14.32406]], "positions": [[0.001417, -0.000818, -0.014733], [1.465094, 2.530341, -0.00632], [2.924356, 0.001773, -5.7e-05], [4.384529, 2.530867, -5.7e-05], [1.459206, 0.842906, 2.381634], [2.923511, 3.379158, 2.381634], [4.389181, 0.842118, 2.381055], [5.848894, 3.375567, 2.374848], [2.923937, 1.688077, 4.776372], [4.386024, 4.220155, 4.777787], [5.848059, 1.688114, 4.778468], [7.309853, 4.220015, 4.778468], [4.388333, 2.533232, 7.17466], [5.848096, 5.061616, 7.17466], [1.459347, 2.533659, 7.177081], [2.92358, 5.064497, 7.181422], [5.845978, 3.37725, 9.560464], [4.383861, 0.84519, 9.549795], [2.924578, 3.375369, 9.548312], [1.46302, 0.843877, 9.548312], [1.463402, 4.220519, 11.925778], [0.00051, 1.686717, 11.925778], [4.382638, 4.222109, 11.934312], [2.921421, 1.68953, 11.930926]]}}], "run_times": ["r²SCAN equation of state in the DFT code (1 atoms): 14 s on 16 vCPUs (Intel Xeon).", "vibrations with the learned potential PET-OMat (108 atoms): 68 s on 16 vCPUs (Intel Xeon).", "search for sites, and vibrations, with the learned potential PET-OMat (108 atoms): 91 s on 16 vCPUs (AMD EPYC).", "r²SCAN relaxation, 4 runs (24 to 108 atoms): 36 to 312 s each on 16 vCPUs (AMD EPYC, Intel Xeon).", "r²SCAN relaxation, 4 runs (24 atoms): 57 to 646 s each on 60 vCPUs (AMD EPYC).", "search for states of lower symmetry with the learned potential PET-OMat (24 atoms): 20 s on 16 vCPUs (AMD EPYC)."]}